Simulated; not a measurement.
{"formula": "Y6Co2Ga", "space_group": "Immm", "property": "altermagnetism and spin splitting", "method": {"name": "r²SCAN", "program": "dft", "known_error": "Its classing of a given order agreed with a second analysis for all 137 antiferromagnets in our tests, so it is as sure as the calculated order and structure."}, "notes": ["The remaining notes are on the crystal's structure and ground state.", "r²SCAN puts the magnetic metals Cr, Fe and Co too low in energy beside many of their compounds, so one that has been made can seem unstable, most of all where that element is among its competing phases.", "r²SCAN can give a metal moments that are too large, or that the real one lacks, and can choose the wrong order."], "caution": "The crystal's structure or ground state is in some doubt; see the notes after the results.", "values": {"is_altermagnet": false, "largest_spin_moment_within_a_sphere_μB": 1.16}, "structure": {"cell": {"a": 9.421, "b": 9.618, "c": 9.881}, "sites": [["Y", "8l", 0, 0.2955, 0.2276], ["Y", "8m", 0.2021, 0, 0.1803], ["Y", "8n", 0.2847, 0.3173, 0], ["Co", "4g", 0, 0.1174, 0], ["Co", "4i", 0, 0, 0.3907], ["Ga", "2b", 0, 0.5, 0.5], ["Ga", "2d", 0.5, 0, 0.5]], "relaxed_in": "r²SCAN", "starting_structure": "a calculated one from the Materials Project"}, "ground_state": {"method": "r²SCAN", "program": "dft", "energy_above_hull_meV_per_atom": 19, "magnetic_order": "antiferromagnetic", "kind_of_order_is_decided_in_this_method": false}, "notes_on_the_results": {"notes": ["In the calculated order, spins are parallel out to 4.02 Å, and opposed in all of the Co1–Co2 pairs at 6.07 Å and in none at 6.13 Å. An element's sites are numbered as they come in the structure. The real crystal's pattern can be another.", "It isn't an altermagnet, since a translation takes one spin's atoms to the other's, which makes the two spins' bands the same at every k-point. None of the orders that were searched is one.", "The remaining notes are on the crystal's structure and ground state.", "The magnetic order is undecided, since the lowest states are too close to rank with confidence."]}}